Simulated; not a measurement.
{"fragment": "SiH2Cl", "formula": "SiH2Cl", "covered_by": "dmap*, 3 in the cell, or 1.9 a nm²", "abbreviations": {"dmap": "1-dimethylamino-2-propoxide, C5H12NO"}, "face": "NiSi(111)", "about": "Part of a network of reactions for the thermal atomic layer deposition of NiSi on itself. The slab was cut from the crystal at rev-vdW-DF2's lattice (a = 5.156, b = 3.364, c = 5.600 Å), and is 8.2 Å thick, with its lowest 57% of atoms held and Ni and Si outermost. In rev-vdW-DF2 it had the lowest surface energy, by only 1 to 3%, of 39 endings of 9 low-index faces that aren't polar, each in its smallest cell, at chemical potentials midway between those of the film's equilibria with its two neighbouring solids. In rev-vdW-DF2's tests of this slab with Cl, CO and an adatom, a finer k-mesh than the energies' moved an energy of adsorption by up to 0.01 eV (0.8%), a wider cell (where the site was the same) by 0.009 eV (0.7%), and more held layers by 0.03 eV (2.3%), where the percentages are of those energies' mean size.", "method": "Plane-wave PAW DFT in our DFT code. rev-vdW-DF2 made the structures and vibrations, from starts that learned potentials proposed, and r²SCAN+rVV10, optB88-vdW and RPBE are single points on those structures. optB88-vdW is close kin to rev-vdW-DF2, so their agreement shows little. RPBE has no dispersion, so it binds large fragments too weakly, to the slab and to each other. A star marks what is adsorbed. Energies are electronic, with no zero-point energy unless they say so. PET-MAD ran with D3 dispersion. The slab is Ni56Si64, with its lowest 68 atoms held, in a cell of 1.54 nm² by 27.5 Å, with a dipole correction. Its k-mesh is 2×2 shifted for structures and 3×3 shifted for energies, which are extrapolated from a Gaussian smearing of 0.2 eV. Each energy had a search for lower electronic states. rev-vdW-DF2's also tested for a magnet, and the other methods have spin only where it found one. In a bond or a structure the slab's atoms are marked (s) and the layer's (l), and z is from the slab's highest atom under the layer alone. Atoms count as bonded within 1.22 times the sum of their covalent radii plus 0.1 Å, and hollows of different stacking aren't told apart. Wavenumbers are with the slab held still, so by the reduced mass the stretch of a bond to one of its atoms is too low, by up to about half where that atom is much the lighter. The layer is held still too, so the stretch of a heavy atom's bond to one of its light atoms can be several times too low. The layer's copies are spectators, and whatever the equation names is added to them. Every structure has that same count, which stay whole on the slab but are arranged anew, and its energy is taken against the layer alone, as its own search arranged it, which needn't be the lowest way. What is added can squeeze the spectators into the rest of a small cell, which can cost more than on a wide face at this coverage. Only a metal atom that is added, bare or in a complex, may bond to spectators, and not if one of its ligands is their like. Any other bond to one counts as another species, and so as another step. Whether such a layer would form, or last at a process's temperature, isn't tested here.", "the_layer_alone_in_rev-vdW-DF2": {"copies_by_their_bonds": {"N to 1 Si; O to 1 Si": 3}}, "known_errors": ["Against 9 binding energies of H, O and small molecules on Ru, Rh and Ir, derived from measurements, the mean absolute error was 0.33 eV (29% of the mean size) in rev-vdW-DF2, 0.49 (43%) in r²SCAN+rVV10, 0.33 (29%) in optB88-vdW and 0.29 (25%) in RPBE. In rev-vdW-DF2, all of them were too strong. RPBE's error is mostly that of NH₃ and two alkanes, which it binds too weakly or not at all. In rev-vdW-DF2, 7 differences between them of over 0.2 eV (0.61 on average) were 25% off, and 100% had the right sign. So rev-vdW-DF2 missed our pass mark (0.2 eV and 25%, with differences under 50% off and 85% right in sign). Trends between faces are barely tested. No measured case had a halogen, a precursor or a large ligand, or was on Mo or a compound.", "That check is of clean faces. Among spectators only two values were checked, water's binding among O on Ru and CO's barrier to burning among O on Rh (with 0.44 of a layer, against the measured 0.5), and the mean absolute error was 0.18 eV (20% of the mean size) in rev-vdW-DF2, 0.33 (37%) in r²SCAN+rVV10, 0.18 (21%) in optB88-vdW and 0.27 (30%) in RPBE. These are too few for a pass.", "A lower arrangement may exist. A fragment that is no step's reactant has seldom had such a start.", "Of 161 random states and tops on covered faces, a search twice as long from another seed found one lower by over 0.1 eV for 29 (18%), by 1.12 eV at most, and only a higher one for 25. It found one for 1 of the 2 that had none.", "In 14 random cases with no spin in the narrower cells, VASP's r²SCAN+rVV10 gave the saddles' heights over their two ends within 0.008 eV of this program's on average (1.0% of their mean size), and 0.04 eV at worst."], "search": "The learned potential PET-MAD relaxed 64 starts, and then 48 changes to the lowest. Some were set aside, as it broke up (3 starts); it bonded to a spectator (1 start). Another learned potential relaxed the lowest again. DFT relaxed 4 of the proposed structures.", "reaction": "SiH4(g) + HCl(g) → SiH2Cl* + 1.5 H2(g)", "its_energy_eV": {"covered": {"rev-vdW-DF2": -1.71, "r²SCAN+rVV10": -1.79, "optB88-vdW": -1.81, "RPBE": -0.86, "range": "0.95 eV, 62% of their mean size (0.10 eV without RPBE)", "signs": "agree"}, "clean": {"rev-vdW-DF2": -1.77, "r²SCAN+rVV10": -1.88, "optB88-vdW": -1.83, "RPBE": -1.18}}, "rise_from_the_clean_face_eV": {"rev-vdW-DF2": 0.05, "r²SCAN+rVV10": 0.09, "optB88-vdW": 0.02, "RPBE": 0.32, "range": "0.30 eV, 250% of their mean size (0.07 eV without RPBE)", "signs": "too near zero to tell"}, "in_rev-vdW-DF2": {"bonded": "Si to 1 Ni", "bonded_on_the_clean_face": "Si to 1 Si", "bonds_to_the_slab_Å": {"Si1–Ni(s)": [2.24]}, "own_bonds_Å": {"Si1–H2": 1.51, "Si1–H3": 1.51, "Si1–Cl4": 2.17}, "bader_charge_e": -0.16, "bader_charges_e": {"Si1": 1.92, "H2": -0.65, "H3": -0.65, "Cl4": -0.78}, "work_function_eV": {"the_layer_alone": 2.56, "with_it": 3.25}, "wavenumbers_cm-1": "61 68 102 116 282 414 481 698 789 919 2026 2065", "to_the_nearest_spectators_Å": ["Cl4–H(l) 2.92", "Si1–H(l) 2.96", "Si1–H(l) 3.13"], "structure_Å": "Si1 0.00 0.00 2.02; H2 -0.79 -1.05 2.78; H3 1.39 -0.09 2.60; Cl4 -0.75 1.75 3.06; Ni(s) -0.24 -0.21 -0.20; H(l) 1.86 2.81 2.26; H(l) 0.39 -2.93 1.90; H(l) -3.13 0.16 1.99"}, "notes": ["Some of the clean face's values are from a cell of another width."], "run_times": ["a search for a fragment's layers with the learned potential PET-MAD (272 atoms): 9,160 s on 16 vCPUs (AMD EPYC).", "anneals by molecular dynamics, and relaxations with a learned potential, and not DFT (177 atoms): 153 s on one shared H100.", "relaxations with a learned potential, and not DFT, 2 runs (177 to 181 atoms): 2 s each on one shared H100.", "rev-vdW-DF2 relaxation of a slab in our DFT code, 8 runs (177 to 181 atoms): 172 to 1,044 s each on 16 vCPUs (AMD EPYC, Intel Xeon).", "rev-vdW-DF2 single point on a slab in our DFT code, with a search for lower electronic states, 5 runs (177 to 181 atoms): 72 to 1,631 s each on 16 vCPUs (AMD EPYC, Intel Xeon).", "a search for a fragment's poses with the learned potential PET-MAD (124 atoms): 229 s on 16 vCPUs (Intel Xeon).", "a search for a fragment's poses among spectators with the learned potential PET-MAD (181 atoms): 805 s on 16 vCPUs (Intel Xeon).", "r²SCAN+rVV10 single point on a slab in our DFT code, with a search for lower electronic states, 2 runs (177 to 181 atoms): 361 to 1,168 s each on 16 vCPUs (AMD EPYC, Intel Xeon).", "optB88-vdW single point on a slab in our DFT code, with a search for lower electronic states, 2 runs (177 to 181 atoms): 128 to 363 s each on 16 vCPUs (Intel Xeon).", "RPBE single point on a slab in our DFT code, with a search for lower electronic states, 2 runs (177 to 181 atoms): 108 to 174 s each on 16 vCPUs (Intel Xeon).", "rev-vdW-DF2 force constants of an adsorbate by finite differences in our DFT code (181 atoms): 1,004 s on 16 vCPUs (Intel Xeon)."]}